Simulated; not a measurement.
{"formula": "SrCu4Au8", "space_group": "I4/mmm", "property": "relaxed structure and formation energy", "method": {"name": "r²SCAN", "program": "dft", "known_error": "On alloys and other crystals with few anions or none in our tests, it missed measured formation enthalpies by 0.05 eV per atom and volumes by 1.5% on average. Its competing phases and elements may have used any of our builds. Put on one zero, their energies agreed within 0.13 meV per atom in nine of ten, but about one magnetic run in fifty ended in another state."}, "notes": ["A learned potential took the relaxation's first steps, and DFT finished it. No distortion of lower symmetry was looked for, except any that an order of spins or orbitals brings, so the crystal may be unstable against one.", "The values with spin–orbit coupling rest on a further run, with no atom moved. All the others leave it out.", "The hull is built from a list of measured and predicted phases of these elements, in the same method. Most of those were relaxed by a learned potential and then loosely by DFT, which in a few left the potential's cell as it was.", "In our tests the cohesive energies of 22 transition metals missed by 0.4 eV per atom on average, and a compound carries its elements' errors in proportion.", "The states at the Fermi level are averaged over about 0.1 eV.", "A label such as Au1 counts that element's sites, in the structure's order.", "The formation energy is relative to fcc Sr (ferromagnetic in r²SCAN, unlike the real metal; the moments lower that metal by about 8 meV per Sr atom), fcc Cu and fcc Au.", "Our list of phases has no other structure of this formula, so none was compared."], "values": {"formation_energy_eV_per_atom": -0.245, "energy_above_hull_meV_per_atom": 5, "cohesive_energy_eV_per_atom": 3.69, "band_gap_eV": 0.0, "states_at_fermi_level_per_eV_per_atom": 0.25, "unenhanced_sommerfeld_coefficient_mJ_per_K2_per_mol_of_atoms": 0.58, "density_g_per_cm3": 14.4, "volume_Å3_per_atom": 17.01, "magnetic_order": "none", "formation_energy_with_spin_orbit_eV_per_atom": -0.248, "band_gap_with_spin_orbit_eV": 0.0, "states_at_fermi_level_with_spin_orbit_per_eV_per_atom": 0.25, "dimensions_of_bonding": 3, "is_polar": false, "nearest_neighbours_Å": {"Cu–Au": 2.65, "Cu–Cu": 2.65, "Sr–Au": 3.12}, "neighbours": {"Sr": "12 Au (4 at 3.12 and 8 at 3.34 Å) and 8 Cu at 3.49 Å", "Cu": "2 Cu at 2.65 Å, 8 Au (4 at 2.65 and 4 at 2.77 Å) and 2 Sr at 3.49 Å [icosahedron]", "Au1": "4 Cu at 2.77 Å, 9 Au (5 at 2.86 to 2.92 and 4 at 3.35 Å) and 1 Sr at 3.12 Å", "Au2": "4 Cu at 2.65 Å, 6 Au (2 at 2.86, 2 at 2.88 and 2 at 2.92 Å) and 2 Sr at 3.34 Å [distorted icosahedron]"}, "lowest_mixture_of_other_formulas": [{"formula": "SrAu5", "space_group": "P6/mmm", "share_of_atoms": 0.462, "formation_energy_eV_per_atom": -0.482, "structure_is_from": "the Materials Project"}, {"formula": "CuAu", "space_group": "P4/mmm", "share_of_atoms": 0.385, "formation_energy_eV_per_atom": -0.055, "structure_is_from": "the Materials Project"}, {"formula": "Cu3Au", "space_group": "Pm-3m", "share_of_atoms": 0.154, "formation_energy_eV_per_atom": -0.041, "structure_is_from": "the Materials Project"}], "energy_above_that_mixture_meV_per_atom": 5}, "structure": {"cell": {"a": 9.142, "c": 5.291}, "sites": [["Sr", "2a", 0, 0, 0], ["Cu", "8f", 0.25, 0.25, 0.25], ["Au", "8i", 0.3412, 0, 0], ["Au", "8j", 0.2772, 0.5, 0]], "relaxed_in": "r²SCAN", "before_relaxation": {"source": "a calculated one from the Alexandria database", "space_group": "I4/mmm", "cell": {"a": 9.288, "c": 5.318}, "sites": [["Sr", "2a", 0, 0, 0], ["Cu", "8f", 0.25, 0.25, 0.25], ["Au", "8i", 0.3427, 0, 0], ["Au", "8j", 0.2778, 0.5, 0]]}}, "notes_on_the_results": {"notes": ["The relaxed crystal is itself among the listed phases, one from Alexandria.", "No lower state came from starting with parallel spins."]}, "run_times": {"relaxation_and_ground_state": ["The learned potential PET-MAD, first guess at the structure, which DFT may not use (13 atoms): 22 s on 4 vCPUs (AMD EPYC).", "r²SCAN single point, 5 runs (13 atoms): from 14 s (160 k-points, light settings) to 30 s (384 k-points) on 4 vCPUs, summing to 96 s.", "r²SCAN relaxation (13 atoms, 160 k-points, 5 steps): 27 s on 4 vCPUs (Intel Xeon 6975P-C).", "r²SCAN single point with band energies (13 atoms, 180 k-points, bands at 140 k-points): 1.9 min on 4 vCPUs (AMD EPYC 7R32).", "r²SCAN single point with density of states (13 atoms, 6×6×6 k-mesh, 12×12×12 k-mesh for the density of states): 73 s on 4 vCPUs (Intel Xeon Platinum 8488C).", "r²SCAN+SOC single point with density of states (13 atoms, 6×6×6 k-mesh, 12×12×12 k-mesh for the density of states): 5 s on one H100 GPU.", "Together these used 22 vCPU-minutes and 5 s of an H100."]}}